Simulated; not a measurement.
{"formula": "Mg2ZnSe2S", "space_group": "Cmc2_1", "property": "point defect", "of": {"defect": "Se on S's site"}, "method": {"name": "HSE06 supercell at one k-point, with the atoms held where r²SCAN left them after a search in PBEsol, and corrected for its size", "program": "VASP 6.6.1, with our DFT code for the band gap and the permittivities, and pydefect 0.10.1 for the correction", "known_error": "This sort of defect wasn't checked systematically, but donors' levels deeper than 0.1 eV were 0.3 eV from measured ones on average, and anion vacancies' 0.5 eV; it binds localised holes less deeply than our study in r²SCAN, by up to 2 eV in the widest gaps."}, "notes": ["Charges from +2 to −2 were calculated, in a supercell of 48 atoms whose images lie 9.6 Å apart. There, at one mean-value k-point, away from Γ, VASP relaxed 17 defect structures with PBEsol, and then, with r²SCAN, the best at each charge that the defect held. A relaxation stops, often at its first step in the second functional, once it is predicted to gain under 4 meV more in the first or 8 meV in the second, and that gain is counted. One that runs out of steps may have up to 50 meV left. The size correction (after Kumagai and Oba) uses a static permittivity of 7.2 to 7.8 by axis.", "An electron that might trap itself beside it wasn't sought. Only the nearest neighbours are listed, so longer bonds may be left out.", "The remaining notes are on the crystal's structure and ground state.", "The gap in r²SCAN is typically 20 to 30% too narrow, by our tests."], "caution": "Some of these results are doubtful; see the notes after them.", "values": {"host_band_gap_eV": 3.53, "stable_charges": [0], "transition_levels": []}, "structure": {"cell": {"a": 12.335, "b": 7.063, "c": 6.575}, "sites": [["Mg", "8b", 0.1598, 0.1744, 0], ["Zn", "4a", 0, 0.3483, 0.4813], ["Se", "8b", 0.1596, 0.1752, 0.6086], ["S", "4a", 0, 0.3472, 0.1233]], "relaxed_in": "r²SCAN", "starting_structure": "a calculated one from the Alexandria database"}, "ground_state": {"method": "r²SCAN", "program": "our DFT code", "energy_above_hull_meV_per_atom": 30, "magnetic_order": "none"}, "notes_on_the_results": {"notes": ["VASP then ran HSE06 on two of the defect's structures and on the perfect cell, with the atoms held. Those are the states that were stable in r²SCAN or might become so, and the hybrid hasn't tested any other charge. The valence-band top is the perfect cell's highest level, moved by r²SCAN's step from its k-point to the true top, and the gap of 3.5 eV is HSE06's by our DFT code.", "The defect is neutral at every Fermi level, with no level found in the gap. No positive state was found to be stable in the gap (though the crossing (+1/0) lies only 0.28 eV inside the valence band). No negative state was found to be stable in the gap.", "Counting from the valence-band top, the study from r²SCAN's energies, in the same gap, has (+1/0) at 0.03 eV. That study's energy at a charge of +1 isn't plain r²SCAN's, whose self-interaction tends to spread a carrier. The trapped hole's energy is taken from its orbital, as calculated in the same structure without that carrier.", "At a charge of 0, it has 2 Zn at 2.45 Å and 2 Mg at 2.55 Å, where S had 2 Zn at 2.35 Å and 2 Mg at 2.46 Å.", "HSE06 often makes so wide a gap too narrow, by a few tenths of an eV or, in the widest, by over 2 eV, so levels may lie further from one edge or both than is given, and one just inside the true gap may be missed."]}, "run_times": {"this_property": ["Our DFT code, r²SCAN single point (12 atoms, 36 k-points): 10 s on 4 vCPUs (AMD EPYC).", "Our DFT code, HSE06 single point (12 atoms, 3×3×3 k-mesh): 38 s on 16 vCPUs (AMD EPYC).", "Our DFT code, r²SCAN single point with band energies (12 atoms, 64 k-points, bands at 4 k-points): 14 s on 4 vCPUs (AMD EPYC).", "Our DFT code, r²SCAN DFPT Γ-point phonons, permittivity and Born charges with their ground state (12 atoms, 36 k-points, further k-points of its own for the field's response): 40 s on 16 vCPUs (AMD EPYC).", "pydefect, finite-size charge corrections, 22 runs: 2 to 6 s each on 4 vCPUs (AMD EPYC), summing to 70 s.", "Its runs, timed or not, include those on the perfect crystal, and the semilocal search for the defect's structures."]}}